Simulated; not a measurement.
{"formula": "In3(BF4)2", "space_group": "R-3m", "property": "relaxed structure and formation energy", "method": {"name": "r²SCAN", "program": "dft", "known_error": "On oxides and halides in our tests, it missed measured formation enthalpies by 0.07 eV per atom and volumes by 1% on average. Its competing phases and elements may have used any of our builds. Put on one zero, their energies agreed within 0.13 meV per atom in nine of ten, but about one magnetic run in fifty ended in another state."}, "notes": ["A learned potential took the relaxation's first steps, and DFT finished it. No distortion of lower symmetry was looked for, except any that an order of spins or orbitals brings, so the crystal may be unstable against one.", "The hull is built from a list of measured and predicted phases of these elements, in the same method. Most of those were relaxed by a learned potential and then loosely by DFT, which in a few left the potential's cell as it was.", "The states at the Fermi level are averaged over about 0.1 eV.", "A label such as In1 counts that element's sites, in the structure's order.", "Our list of phases has no other structure of this formula, so none was compared."], "caution": "Some of these results are doubtful; see the notes after them.", "structure": {"cell": {"a": 5.147, "c": 29.355}, "sites": [["In", "3a", 0, 0, 0], ["In", "6c", 0, 0, 0.1609], ["B", "6c", 0, 0, 0.4021], ["F", "6c", 0, 0, 0.3543], ["F", "18h", 0.1487, 0.8513, 0.5823]], "relaxed_in": "r²SCAN", "before_relaxation": {"source": "a calculated one from the Alexandria database", "space_group": "R-3m", "cell": {"a": 5.325, "c": 29.439}, "sites": [["In", "3a", 0, 0, 0], ["In", "6c", 0, 0, 0.1626], ["B", "6c", 0, 0, 0.4017], ["F", "6c", 0, 0, 0.3535], ["F", "18h", 0.1454, 0.8546, 0.5824]]}}, "values": {"formation_energy_eV_per_atom": -2.456, "energy_above_hull_meV_per_atom": 61, "cohesive_energy_eV_per_atom": 4.5, "band_gap_eV": 0.0, "states_at_fermi_level_per_eV_per_atom": 0.15, "unenhanced_sommerfeld_coefficient_mJ_per_K2_per_mol_of_atoms": 0.36, "density_g_per_cm3": 3.83, "volume_Å3_per_atom": 17.27, "magnetic_order": "none", "dimensions_of_bonding": 3, "is_polar": false, "nearest_neighbours_Å": {"B–F": 1.4, "In–F": 2.78}, "neighbours": {"In1": "12 F (6 at 2.97 and 6 at 3.03 Å)", "In2": "3 F at 2.78 Å and 3 In at 2.99 Å", "B": "4 F (3 at 1.40 and 1 at 1.41 Å)", "F1": "1 B at 1.41 Å and 3 In at 3.03 Å", "F2": "1 B at 1.40 Å and 2 In at 2.78 and 2.97 Å"}, "lowest_mixture_of_other_formulas": [{"formula": "InBF4", "space_group": "Pnma", "share_of_atoms": 0.923, "formation_energy_eV_per_atom": -2.727, "structure_is_from": "the Materials Project"}, {"formula": "In", "share_of_atoms": 0.077}], "energy_above_that_mixture_meV_per_atom": 61}, "notes_on_the_results": {"notes": ["In a separate calculation of its elastic constants at 0 K, a strain lowered the structure's energy, so it came out mechanically unstable. These values are for it undistorted.", "Through its 12 F, In1 shares faces with 2 In, and edges with 6 In and 6 B. Through its 3 F, In2 shares a face with 1 In, and corners with 3 B. Through its 4 F, B shares edges with 3 In, and corners with 3 In.", "The formation energy is relative to tetragonal In, α-rhombohedral B and F₂ molecules.", "No moments survive from a start with parallel spins.", "In our runs, under 1% of the halogen-rich crystals that began from a measured structure were metals without moments. So the real crystal may distort, split its valences or take moments, and have a gap, though HSE06 seldom opened one in such a metal's own structure."]}, "run_times": {"relaxation_and_ground_state": ["The learned potential PET-MAD, first guess at the structure, which DFT may not use (13 atoms): 17 s on 4 vCPUs (AMD EPYC).", "r²SCAN single point, 3 runs (13 atoms): from 6 s (100 k-points, light settings) to 10 s (100 k-points, spin-polarised, light settings) on 4 vCPUs (AMD EPYC), summing to 25 s.", "r²SCAN relaxation, 2 runs (13 atoms): 10 s (400 k-points, 5 steps) and 11 s (196 k-points, 7 steps) on 16 vCPUs (AMD EPYC).", "r²SCAN single point with band energies (13 atoms, 242 k-points, bands at 150 k-points): 8 s on 16 vCPUs (AMD EPYC).", "Together these used 11 vCPU-minutes."]}}